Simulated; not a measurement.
{"material": "amorphous SiO₂/largely crystalline HfO₂ with an oxide layer of 50% Mg and 50% Sc, at 10.9×10¹⁴ cations/cm²", "family": "thinner and thicker dipole layers between amorphous silica and largely crystalline hafnia", "design": {"dopant": "Sc", "codopant": "Mg", "share": 50, "cations": 12}, "added_cations_1e14_per_cm2": {"Mg": 5.44, "Sc": 5.44}, "method": "Learned potentials made this structure. NEP89 quenched the two films, and PET-MAD relaxed them, and then, with every mass set to 25 u, melted the middle of the stack at 5000 K, held it at 3200 K for 4.5 ps, cooled it to 1400 K in 9 ps and then to 100 K, and relaxed it. r²SCAN at 500 eV (PAW, Γ point, dipole correction) then relaxed it for up to 12 steps, towards 0.12 eV/Å. Atoms tagged 0 stayed where the potentials put them, and those tagged 2 moved as one body. The undoped stacks' and crystalline oxides' values were calculated beforehand in the DFT code, with the same PAW files. A threshold shift is the vacuum step of a blank, which is the same stack with a layer of HfO₂, less this stack's. The blank's layer has as many cations as this one. What HSE06 adds to the blank is taken from a blank with eight. No cell was tested for whether bonds still join the silica to the hafnia.", "check_against_measurements": "At this dose the method failed its check. With La, Al and Y, mean shifts from the blank were 0.37 V off, where predicting no shift gives 0.29, though the three came out in the measured order. From the stack with no layer, which wasn't the check's zero, they were 0.20 V off. The measured values were interpolated or scaled from other doses, and the other elements and quantities are unchecked at this one. Measured with Mg alone, in other stacks: −0.2 V (Ritzenthaler et al., ICICDT 2015) and −0.5 V (Sato et al., VLSI Symposium 2008), both at unknown doses. Measured with Sc alone, in other stacks: −0.05 V for a whole film of its oxide, with fixed charge taken out (Adachi et al., ECS Transactions 11(4), 157, 2007).", "limits": "There is no silicon channel, gate metal or fixed charge, and the layer was put at the interface by hand. The potentials have no explicit long-range electrostatics. PET-MAD's energies favour large dipoles more than r²SCAN's do, so it probably exaggerates differences between layers. The slab's free faces can set its gap. The melt's height is fixed by an assumed volume for each oxide, which the added thickness mostly repeats.", "note": "This is one small glass. Its step scatters from glass to glass by 0.6 to 1.2 V, depending on the layer, so only the mean of many is a prediction. A state's shares are as the DFT code divides it among the atoms, and another division would give other shares.", "zero_of_the_shifts": "The blank only adds HfO₂ to HfO₂, which should shift nothing, yet its vacuum step lies 0.41 ± 0.05 V from that of the stack with no layer, for an unknown cause. So the zero of these shifts is unsure by about that much, and those from the blank were mostly more negative than the measured ones.", "threshold_shift_of_all_cells_V": {"mean": -0.558, "standard_error": 0.078, "cells": 127, "mean_from_the_stack_with_no_layer": -0.146}, "r2SCAN": {"vacuum_step_hafnia_less_silica_eV": -0.923, "slab_gap_eV": 4.4, "highest_filled_state_shares": {"O": 0.93, "Si": 0.01, "Hf": 0.02, "Mg": 0.0, "Sc": 0.04}, "lowest_empty_state_shares": {"O": 0.4, "Si": 0.0, "Hf": 0.6, "Mg": 0.0, "Sc": 0.0}, "threshold_shift_V": -0.908, "largest_force_left_eV_per_angstrom": 0.134, "dopants": {"Mg": {"effective_coordination_number": 4.18, "oxygen_bond_angstrom": 2.01, "share_of_its_oxygens_on_Si": 0.32, "share_of_its_oxygens_on_Hf": 0.68}, "Sc": {"effective_coordination_number": 4.78, "oxygen_bond_angstrom": 2.067, "share_of_its_oxygens_on_Si": 0.39, "share_of_its_oxygens_on_Hf": 0.68}}, "Si_O_Si_bridges": 41, "oxygens_on_one_Si": 14, "O_O_bonds": 0}, "structure_from_the_learned_potentials": {"cell_angstrom": [10.5, 10.5, 29.0], "elements": "O Si O Si O O O Si Si Si Si O O O O O O O Si O O O O O O O O Si Si O O O Si Si Si Si O O O O O Si O Si Si O O Si O O O Si Si Si O O Si O O O O O O O O O O Si Si O O Si O O O Hf Hf O O O O Hf Hf O O Hf O O O Hf Hf O Hf O O O O O O Hf Hf Hf O Hf Hf O O O O O O O O O Hf Hf Hf O O O O Hf Hf O O O Hf O O Hf O Hf Hf O Hf O O O O Hf O O O O Mg O Mg O O O O Mg Sc O O O Sc Sc O O Sc Mg Mg O O Mg O Sc O Sc O", "tags": "000111001000100001110011001000101100001100001110000111111100111110111110122111221122221221111121112222111211111111122221222222111121212122122222111111111111111111111111111", "positions_angstrom": [[5.39, 8.342, 5.723], [2.246, 3.444, 5.806], [2.34, 6.485, 7.791], [2.341, 8.581, 11.355], [9.625, 5.261, 11.25], [7.088, 8.795, 12.186], [1.194, 2.421, 5.089], [0.856, 8.887, 6.305], [7.275, 3.94, 9.873], [4.861, 2.137, 6.421], [2.404, 6.354, 6.162], [0.125, 1.775, 7.414], [7.813, 4.332, 12.984], [1.341, 10.381, 5.868], [5.27, 7.155, 8.038], [6.27, 3.005, 6.433], [5.158, 4.375, 8.281], [3.53, 3.442, 10.17], [1.862, 0.879, 10.83], [10.204, 3.048, 12.759], [3.773, 2.955, 5.514], [7.704, 4.504, 8.317], [4.227, 7.827, 16.466], [1.684, 5.075, 10.813], [3.962, 6.274, 5.793], [1.108, 8.76, 7.902], [3.372, 8.347, 12.533], [6.443, 4.4, 7.286], [5.823, 9.786, 6.336], [7.312, 9.922, 5.747], [7.124, 0.036, 10.173], [1.628, 7.661, 5.567], [9.037, 3.83, 12.046], [4.25, 1.359, 12.735], [0.986, 2.712, 8.394], [5.941, 8.342, 8.894], [6.418, 5.698, 6.294], [5.719, 9.681, 7.965], [2.549, 7.59, 10.074], [0.794, 8.43, 11.897], [4.353, 1.982, 7.972], [0.433, 1.247, 5.911], [5.031, 0.62, 5.863], [8.786, 10.09, 6.3], [10.197, 9.708, 11.929], [5.305, 8.59, 10.377], [5.166, 0.222, 12.009], [1.553, 7.498, 8.804], [9.752, 8.802, 6.037], [9.444, 0.815, 5.448], [1.853, 4.984, 5.471], [2.976, 4.348, 11.44], [0.277, 5.192, 10.057], [6.216, 9.767, 11.29], [2.459, 9.952, 10.482], [2.904, 1.629, 11.78], [5.627, 8.663, 16.388], [6.111, 2.767, 9.862], [0.121, 3.906, 9.041], [8.699, 10.322, 7.916], [7.574, 8.224, 9.14], [6.787, 5.223, 10.741], [4.194, 5.352, 11.775], [0.234, 6.643, 9.309], [1.5, 1.735, 9.555], [2.088, 3.343, 7.405], [9.517, 9.587, 10.431], [8.297, 9.72, 9.373], [4.7, 3.086, 9.13], [8.453, 3.136, 10.674], [5.114, 2.7, 12.83], [5.295, 6.881, 6.436], [1.07, 6.042, 14.824], [7.989, 0.6, 23.907], [7.661, 9.35, 22.094], [5.764, 4.605, 13.005], [10.296, 2.362, 16.489], [0.846, 9.314, 18.165], [10.43, 0.605, 23.856], [5.132, 9.356, 21.897], [1.486, 8.92, 14.656], [2.383, 0.352, 18.501], [1.298, 4.1, 22.382], [2.738, 4.098, 23.909], [5.179, 7.604, 23.856], [9.134, 5.85, 23.482], [8.533, 9.07, 18.809], [7.989, 4.1, 23.911], [2.411, 2.35, 22.094], [10.342, 2.388, 19.775], [0.393, 9.756, 16.138], [3.418, 0.863, 14.026], [7.916, 4.178, 18.207], [9.253, 4.172, 16.525], [2.739, 0.599, 23.908], [0.988, 5.936, 18.113], [6.157, 5.354, 17.919], [9.116, 4.105, 19.892], [7.661, 2.351, 22.095], [3.883, 5.849, 23.483], [3.884, 9.348, 23.482], [6.548, 4.101, 22.384], [9.144, 0.741, 20.009], [10.297, 5.771, 19.743], [10.146, 9.476, 19.815], [2.411, 9.35, 22.094], [6.39, 0.524, 20.22], [6.0, 7.614, 20.155], [4.687, 5.01, 14.617], [0.709, 7.621, 20.237], [1.13, 4.144, 20.19], [3.458, 6.288, 19.1], [6.645, 2.427, 18.165], [6.513, 4.142, 20.282], [5.415, 2.401, 19.719], [1.298, 0.6, 22.383], [9.135, 2.35, 23.484], [10.43, 4.105, 23.853], [10.384, 2.357, 21.898], [9.883, 7.922, 16.064], [7.989, 7.6, 23.908], [1.299, 7.6, 22.38], [9.134, 9.35, 23.483], [2.738, 7.598, 23.907], [10.383, 9.359, 21.897], [10.382, 5.859, 21.897], [5.194, 9.426, 19.656], [4.11, 1.016, 19.094], [8.85, 6.127, 18.347], [5.23, 5.714, 19.7], [2.411, 5.848, 22.094], [2.54, 4.746, 14.851], [6.548, 7.6, 22.382], [1.165, 0.602, 20.208], [6.548, 0.599, 22.382], [1.163, 2.22, 18.067], [7.661, 5.849, 22.096], [10.43, 7.605, 23.853], [3.29, 9.13, 19.22], [3.884, 2.349, 23.484], [5.133, 2.356, 21.9], [5.179, 4.104, 23.855], [5.18, 0.601, 23.855], [5.132, 5.858, 21.899], [8.314, 7.768, 17.399], [5.503, 9.473, 14.98], [7.098, 8.145, 14.113], [0.316, 1.016, 14.994], [9.077, 2.393, 18.186], [2.492, 3.826, 12.922], [6.869, 7.634, 16.101], [10.33, 5.898, 16.474], [1.231, 2.083, 13.593], [2.427, 10.428, 16.546], [1.324, 3.256, 15.311], [5.973, 9.545, 17.748], [7.914, 0.621, 18.369], [0.028, 7.632, 14.017], [9.325, 0.421, 16.843], [0.594, 0.607, 11.852], [2.521, 4.558, 18.534], [4.91, 5.877, 16.438], [2.12, 7.638, 18.677], [8.741, 6.966, 13.544], [9.495, 9.492, 13.308], [4.731, 7.205, 11.819], [4.073, 3.854, 19.537], [7.869, 6.659, 11.887], [6.166, 6.626, 12.984], [3.362, 9.541, 14.931], [3.211, 4.819, 16.707]]}, "structure_after_r2SCAN": {"cell_angstrom": [10.5, 10.5, 29.0], "elements": "O Si O Si O O O Si Si Si Si O O O O O O O Si O O O O O O O O Si Si O O O Si Si Si Si O O O O O Si O Si Si O O Si O O O Si Si Si O O Si O O O O O O O O O O Si Si O O Si O O O Hf Hf O O O O Hf Hf O O Hf O O O Hf Hf O Hf O O O O O O Hf Hf Hf O Hf Hf O O O O O O O O O Hf Hf Hf O O O O Hf Hf O O O Hf O O Hf O Hf Hf O Hf O O O O Hf O O O O Mg O Mg O O O O Mg Sc O O O Sc Sc O O Sc Mg Mg O O Mg O Sc O Sc O", "tags": "000111001000100001110011001000101100001100001110000111111100111110111110122111221122221221111121112222111211111111122221222222111121212122122222111111111111111111111111111", "positions_angstrom": [[5.39, 8.342, 5.723], [2.246, 3.444, 5.806], [2.34, 6.485, 7.791], [2.452, 8.642, 11.314], [9.682, 5.228, 11.192], [7.144, 8.904, 12.164], [1.194, 2.421, 5.089], [0.856, 8.887, 6.305], [7.365, 3.863, 9.854], [4.861, 2.137, 6.421], [2.404, 6.354, 6.162], [0.125, 1.775, 7.414], [7.992, 4.221, 13.013], [1.341, 10.381, 5.868], [5.27, 7.155, 8.038], [6.27, 3.005, 6.433], [5.158, 4.375, 8.281], [3.624, 3.472, 10.17], [1.939, 0.913, 10.788], [10.429, 3.09, 12.626], [3.773, 2.955, 5.514], [7.704, 4.504, 8.317], [4.67, 8.015, 16.191], [1.778, 5.116, 10.742], [3.962, 6.274, 5.793], [1.108, 8.76, 7.902], [3.472, 8.402, 12.5], [6.443, 4.4, 7.286], [5.823, 9.786, 6.336], [7.312, 9.922, 5.747], [7.165, 0.081, 10.126], [1.628, 7.661, 5.567], [9.169, 3.789, 11.998], [4.344, 1.477, 12.643], [0.986, 2.712, 8.394], [5.941, 8.342, 8.894], [6.418, 5.698, 6.294], [5.719, 9.681, 7.965], [2.559, 7.635, 10.047], [0.902, 8.537, 11.885], [4.353, 1.982, 7.972], [0.433, 1.247, 5.911], [5.031, 0.62, 5.863], [8.786, 10.09, 6.3], [10.259, 9.772, 11.896], [5.351, 8.627, 10.384], [5.181, 0.277, 11.936], [1.553, 7.498, 8.804], [9.752, 8.802, 6.037], [9.444, 0.815, 5.448], [1.853, 4.984, 5.471], [3.123, 4.476, 11.372], [0.345, 5.191, 10.035], [6.256, 9.835, 11.251], [2.597, 10.01, 10.448], [2.956, 1.697, 11.73], [5.989, 8.995, 16.152], [6.187, 2.715, 9.784], [0.121, 3.906, 9.041], [8.699, 10.322, 7.916], [7.58, 8.224, 9.142], [6.907, 5.122, 10.762], [4.335, 5.489, 11.661], [0.238, 6.648, 9.304], [1.577, 1.749, 9.508], [2.088, 3.343, 7.405], [9.537, 9.548, 10.428], [8.319, 9.715, 9.369], [4.754, 3.073, 9.118], [8.54, 3.057, 10.654], [5.244, 2.78, 12.658], [5.295, 6.881, 6.436], [1.401, 6.158, 14.795], [8.38, 0.827, 23.743], [8.052, 9.577, 21.93], [5.999, 4.64, 12.862], [10.551, 2.52, 16.358], [1.166, 9.5, 18.025], [10.821, 0.832, 23.692], [5.524, 9.584, 21.734], [1.718, 9.096, 14.508], [2.721, 0.57, 18.338], [1.69, 4.327, 22.219], [3.13, 4.326, 23.745], [5.571, 7.832, 23.692], [9.526, 6.077, 23.319], [8.859, 9.251, 18.735], [8.38, 4.327, 23.748], [2.803, 2.577, 21.931], [10.697, 2.588, 19.62], [0.66, 9.917, 16.019], [3.524, 1.07, 13.962], [8.245, 4.379, 18.098], [9.566, 4.352, 16.4], [3.13, 0.826, 23.745], [1.36, 6.157, 17.984], [6.525, 5.631, 17.726], [9.504, 4.317, 19.738], [8.052, 2.579, 21.932], [4.275, 6.077, 23.32], [4.276, 9.576, 23.319], [6.94, 4.329, 22.22], [9.506, 0.948, 19.882], [10.661, 5.986, 19.596], [10.494, 9.685, 19.678], [2.802, 9.577, 21.93], [6.736, 0.758, 20.048], [6.384, 7.849, 19.996], [4.913, 5.135, 14.462], [1.087, 7.836, 20.092], [1.506, 4.358, 20.029], [3.868, 6.557, 18.886], [6.957, 2.667, 18.006], [6.919, 4.38, 20.086], [5.744, 2.631, 19.56], [1.689, 0.827, 22.22], [9.526, 2.578, 23.32], [10.821, 4.333, 23.689], [10.775, 2.584, 21.735], [10.168, 8.07, 15.908], [8.381, 7.827, 23.744], [1.69, 7.828, 22.217], [9.526, 9.577, 23.319], [3.13, 7.826, 23.743], [10.774, 9.586, 21.733], [10.774, 6.086, 21.734], [5.551, 9.637, 19.503], [4.435, 1.299, 18.88], [9.214, 6.343, 18.189], [5.62, 5.961, 19.53], [2.802, 6.076, 21.93], [2.835, 4.821, 14.781], [6.94, 7.827, 22.219], [1.536, 0.814, 20.056], [6.939, 0.827, 22.218], [1.446, 2.353, 17.901], [8.053, 6.076, 21.933], [10.821, 7.832, 23.69], [3.65, 9.367, 19.066], [4.275, 2.576, 23.321], [5.525, 2.583, 21.736], [5.57, 4.331, 23.692], [5.571, 0.829, 23.691], [5.524, 6.086, 21.735], [8.603, 7.994, 17.286], [5.674, 9.988, 14.923], [7.954, 8.637, 13.961], [0.533, 1.149, 14.879], [9.377, 2.584, 18.071], [2.686, 3.945, 12.854], [7.344, 8.161, 15.801], [10.616, 6.078, 16.426], [1.484, 2.195, 13.508], [2.702, 10.576, 16.405], [1.602, 3.357, 15.228], [6.307, 9.744, 17.612], [8.229, 0.821, 18.274], [0.414, 7.67, 13.949], [9.589, 0.566, 16.745], [0.653, 0.643, 11.757], [2.903, 4.811, 18.447], [5.194, 6.05, 16.268], [2.468, 7.869, 18.553], [9.141, 7.112, 13.249], [9.544, 9.678, 13.291], [4.926, 7.302, 11.964], [4.45, 4.14, 19.472], [8.051, 6.725, 11.75], [6.468, 6.612, 12.863], [3.628, 9.722, 14.827], [3.558, 4.918, 16.61]]}, "run_times": ["melt and quench of 2 cells with the learned potential PET-MAD, 64 runs (171 atoms): 2,186 to 6,576 s each on 4 vCPUs (AMD EPYC, Intel Xeon).", "r²SCAN relaxation, 127 runs (171 atoms): 106 to 808 s each on 16 vCPUs (AMD EPYC, Intel Xeon).", "HSE06 single point, 4 runs (171 atoms): 643 to 748 s each on 16 vCPUs (AMD EPYC)."]}